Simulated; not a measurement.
{"formula": "La3Cu2Al2", "space_group": "Immm", "property": "electric field gradients and quadrupole couplings", "method": {"name": "r²SCAN", "program": "dft", "known_error": "In our tests on 74 crystals, 83 quadrupole couplings of various elements lay typically 10% from the measured ones, and within 25% four times in five, though small ones can be far off."}, "notes": ["The gradients are for atoms at rest. Vzz is the tensor's principal value of largest size. A coupling is the size of eQVzz/h, for the isotope's tabulated quadrupole moment Q (Stone, IAEA, INDC(NDS)-0833, 2021). A site's number counts its element's sites in the structure's order."], "caution": "Some of these results are doubtful; see the notes after them.", "values": {"sites": {"La1": {"Vzz_1e21_V_per_m2": -3.22, "asymmetry": 0.25, "isotope": "139La", "quadrupole_coupling_size_MHz": 16.0, "highest_NQR_line_MHz": 3.42}, "La2": {"Vzz_1e21_V_per_m2": 5.68, "asymmetry": 0.55, "isotope": "139La", "quadrupole_coupling_size_MHz": 28.3, "highest_NQR_line_MHz": 5.87}, "Cu": {"Vzz_1e21_V_per_m2": 8.84, "asymmetry": 0.04, "Vzz_axis": "along a", "isotope": "63Cu", "quadrupole_coupling_size_MHz": 47.0, "highest_NQR_line_MHz": 23.5}, "Al": {"Vzz_1e21_V_per_m2": 2.61, "asymmetry": 0.14, "isotope": "27Al", "quadrupole_coupling_size_MHz": 9.24, "highest_NQR_line_MHz": 2.76}}}, "structure": {"cell": {"a": 3.832, "b": 4.554, "c": 20.001}, "sites": [["La", "2a", 0, 0, 0], ["La", "4j", 0.5, 0, 0.3116], ["Cu", "4i", 0, 0, 0.4352], ["Al", "4j", 0.5, 0, 0.1324]], "relaxed_in": "r²SCAN", "starting_structure": "a calculated one from the Alexandria database"}, "ground_state": {"method": "r²SCAN", "program": "dft", "energy_above_hull_meV_per_atom": 79, "magnetic_order": "none"}, "notes_on_the_results": {"notes": ["By Löwdin's projections, Cu's d orbitals hold 9.70 electrons, and dxy + dx²−y² − (dxz + dyz)/2 − dz² is −0.02, with z along the axis of Vzz. These counts move charge from anions to cations, so they compare only between sites with like neighbours, and to about 0.03 electron. A positive imbalance makes Vzz more positive, but uneven p orbitals, which aren't counted, often outweigh it.", "At La1, La2 and Al, a coarser mesh of k-points may change the gradient by up to a quarter, or by 0.04 × 10²¹ V/m² where it is small."]}, "run_times": {"this_property": ["r²SCAN single point with electric field gradients, 2 runs (7 atoms): 18 s (1,296 k-points) and 27 s (2,352 k-points) on 16 vCPUs (Intel Xeon).", "r²SCAN single point (7 atoms, 560 k-points): 43 s on 4 vCPUs (Intel Xeon).", "Together these used 15 vCPU-minutes."]}}